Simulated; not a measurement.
{"material": "amorphous SiO₂/largely crystalline HfO₂ with an oxide layer of 75% Mg and 25% Ba", "family": "dipole layers between amorphous silica and largely crystalline hafnia", "design": {"dopant": "Mg", "codopant": "Ba", "share": 25}, "added_cations_1e14_per_cm2": {"Ba": 1.81, "Mg": 5.44}, "method": "Learned potentials made this structure. NEP89 quenched the two films, and PET-MAD relaxed them, and then, with every mass set to 25 u, melted the middle of the stack at 5000 K, held it at 3200 K for 4.5 ps, cooled it to 1400 K in 9 ps and then to 100 K, and relaxed it. r²SCAN at 500 eV (PAW, Γ point, dipole correction) then relaxed it for up to 12 steps, towards 0.12 eV/Å. Atoms tagged 0 stayed where the potentials put them, and those tagged 2 moved as one body. The undoped stacks' and crystalline oxides' values were calculated beforehand in the DFT code, with the same PAW files. A threshold shift is the vacuum step of a blank, which is the same stack with a layer of HfO₂, less this stack's.", "check_against_measurements": "This method missed its check: for six elements, differences between mean shifts were 0.32 V off, where 0.25 was allowed and predicting no change gives 0.44. That supports a large change's direction, and not its size. The other quantities are unchecked. No measured shift was compared for Ba.", "limits": "There is no silicon channel, gate metal or fixed charge, and the layer was put at the interface by hand. The potentials have no explicit long-range electrostatics. PET-MAD's energies favour large dipoles more than r²SCAN's do, so it probably exaggerates differences between layers. The slab's free faces can set its gap. The melt's height is fixed by an assumed volume for each oxide, which the added thickness mostly repeats.", "note": "This is one small glass. Its step scatters from glass to glass by 0.6 to 1.2 V, depending on the layer, so only the mean of many is a prediction. A state's shares are as the DFT code divides it among the atoms, and another division would give other shares.", "zero_of_the_shifts": "The blank only adds HfO₂ to HfO₂, which should shift nothing, yet its vacuum step lies 0.26 ± 0.05 V from that of the stack with no layer, for an unknown cause. So the zero of these shifts is unsure by about that much, and those from the blank were mostly more negative than the measured ones.", "threshold_shift_of_all_cells_V": {"mean": -0.705, "standard_error": 0.079, "cells": 128, "mean_from_the_stack_with_no_layer": -0.441}, "r2SCAN": {"vacuum_step_hafnia_less_silica_eV": -1.147, "slab_gap_eV": 3.982, "highest_filled_state_shares": {"O": 0.92, "Si": 0.05, "Hf": 0.0, "Mg": 0.0, "Ba": 0.04}, "lowest_empty_state_shares": {"O": 0.4, "Si": 0.0, "Hf": 0.6, "Mg": 0.0, "Ba": 0.0}, "threshold_shift_V": -0.548, "largest_force_left_eV_per_angstrom": 0.095, "dopants": {"Ba": {"effective_coordination_number": 4.74, "oxygen_bond_angstrom": 2.591, "share_of_its_oxygens_on_Si": 0.7, "share_of_its_oxygens_on_Hf": 0.4}, "Mg": {"effective_coordination_number": 3.92, "oxygen_bond_angstrom": 1.977, "share_of_its_oxygens_on_Si": 0.65, "share_of_its_oxygens_on_Hf": 0.47}}, "Si_O_Si_bridges": 40, "oxygens_on_one_Si": 16, "O_O_bonds": 0}, "structure_from_the_learned_potentials": {"cell_angstrom": [10.5, 10.5, 28.0], "elements": "O O O O O Si Si O O O O O O O Si O O Si O O O Si Si Si Si O O Si O O O Si O Si O O O O O O O Si O O O Si O Si O O Si Si O O Si O Si O O Si Si O O O Si O Si O O Si O Si O O O O Hf Hf O Hf Hf O O O O O O O O Hf O O Hf Hf O Hf O Hf Hf O O O Hf O Hf Hf O Hf O Hf O O O O Hf O Hf Hf O Hf O Hf O Hf O O O O O O O O O O O O O O O Hf Hf Hf O O Mg O Ba O O Mg O Ba Mg O Mg Mg O O Mg O", "tags": "0001000011000001111000010111010011111001001001101011111011010011100111102112122122111112222121222111112112221121221212221112111222121122212121121111111111111111", "positions_angstrom": [[8.595, 2.858, 5.082], [7.49, 2.323, 7.393], [4.572, 2.184, 7.677], [3.06, 7.678, 13.738], [8.938, 7.068, 8.334], [7.246, 3.088, 5.984], [4.482, 1.883, 6.088], [7.182, 4.684, 6.266], [8.121, 2.933, 11.592], [4.858, 0.041, 9.267], [0.291, 10.341, 7.747], [3.583, 8.041, 5.631], [9.866, 8.601, 6.041], [5.073, 6.066, 6.195], [10.054, 2.414, 5.685], [10.106, 4.465, 11.524], [10.01, 4.648, 16.975], [4.816, 1.678, 9.227], [3.729, 2.109, 10.345], [5.875, 2.416, 5.404], [7.478, 7.368, 6.232], [3.532, 6.531, 6.235], [8.811, 2.454, 8.315], [5.281, 4.944, 14.586], [6.568, 6.095, 6.769], [8.862, 3.776, 9.211], [2.35, 10.45, 10.124], [2.458, 6.168, 13.977], [2.935, 6.519, 7.755], [3.487, 4.906, 9.681], [10.207, 0.818, 5.347], [3.209, 9.513, 6.218], [1.757, 5.746, 12.468], [10.157, 8.676, 11.492], [0.866, 9.211, 12.377], [1.497, 1.933, 11.731], [9.056, 1.171, 9.244], [2.65, 5.409, 5.421], [6.499, 6.269, 8.39], [6.211, 2.243, 9.942], [4.184, 0.282, 5.843], [2.167, 3.931, 5.962], [1.059, 5.656, 9.673], [8.343, 9.506, 7.86], [10.048, 2.59, 7.295], [7.704, 6.78, 9.377], [6.292, 1.629, 12.756], [9.527, 10.202, 8.757], [7.867, 5.629, 10.558], [0.786, 3.398, 5.259], [8.774, 4.644, 15.836], [2.748, 1.132, 11.227], [9.975, 9.341, 10.031], [3.683, 8.31, 10.383], [0.684, 5.755, 11.245], [2.064, 4.099, 7.596], [3.522, 9.559, 9.38], [3.504, 0.258, 12.424], [1.741, 9.798, 5.623], [8.678, 4.233, 10.718], [8.673, 8.107, 7.065], [3.147, 9.31, 7.821], [10.268, 7.07, 11.34], [6.104, 8.992, 12.508], [7.269, 9.163, 11.454], [3.262, 2.797, 5.557], [2.335, 5.307, 8.667], [7.193, 8.068, 10.218], [7.429, 0.189, 10.926], [6.944, 1.688, 11.284], [8.706, 8.878, 12.226], [0.245, 10.005, 6.157], [3.836, 2.795, 22.851], [5.029, 2.775, 19.278], [2.516, 2.796, 18.516], [1.394, 2.795, 22.911], [9.012, 1.12, 18.844], [2.543, 4.544, 22.486], [9.044, 8.044, 20.897], [0.779, 9.663, 17.031], [10.455, 6.293, 21.387], [9.084, 9.799, 22.847], [4.862, 6.441, 19.242], [2.386, 6.001, 18.509], [9.765, 9.787, 15.364], [4.867, 9.747, 19.157], [5.64, 3.448, 15.256], [9.084, 2.798, 22.85], [6.642, 2.796, 22.904], [2.542, 1.044, 22.485], [6.323, 1.046, 21.086], [7.66, 6.311, 18.942], [7.789, 4.546, 22.478], [3.572, 4.415, 18.865], [1.394, 9.792, 22.91], [10.457, 2.796, 21.381], [9.046, 1.052, 20.893], [9.103, 1.161, 15.546], [3.556, 1.131, 18.826], [10.147, 9.769, 19.203], [4.959, 4.549, 17.458], [10.04, 1.385, 13.794], [2.543, 8.043, 22.487], [4.672, 8.075, 17.195], [0.853, 6.335, 17.236], [5.205, 6.296, 21.377], [6.319, 4.546, 21.087], [7.79, 8.045, 22.479], [7.223, 8.096, 17.158], [6.078, 2.816, 17.247], [3.796, 1.046, 20.899], [10.046, 7.927, 17.254], [6.643, 6.297, 22.902], [3.836, 9.798, 22.856], [8.667, 8.175, 18.73], [3.794, 8.05, 20.9], [3.44, 8.119, 18.732], [7.792, 1.046, 22.476], [1.071, 1.045, 21.095], [10.458, 9.794, 21.38], [10.25, 6.145, 19.171], [8.902, 4.552, 18.791], [7.247, 0.98, 16.328], [5.205, 2.796, 21.378], [5.282, 9.706, 15.266], [4.856, 1.166, 17.289], [10.076, 2.871, 19.344], [1.069, 4.547, 21.1], [1.396, 6.294, 22.918], [3.839, 6.296, 22.854], [10.22, 1.096, 17.191], [6.644, 9.797, 22.905], [1.953, 10.026, 15.469], [2.344, 10.059, 18.481], [9.041, 4.552, 20.894], [3.792, 4.55, 20.897], [9.084, 6.295, 22.858], [7.7, 2.688, 18.479], [1.071, 8.04, 21.098], [6.0, 9.87, 17.193], [5.205, 9.797, 21.381], [6.082, 6.371, 17.546], [7.656, 10.043, 18.629], [6.321, 8.047, 21.088], [10.457, 2.61, 12.444], [3.716, 5.122, 14.092], [7.719, 7.901, 14.568], [8.549, 3.198, 15.09], [1.538, 6.036, 15.291], [6.988, 3.176, 13.789], [7.535, 4.727, 16.97], [4.823, 6.042, 11.216], [2.824, 8.896, 12.099], [2.076, 8.012, 17.124], [3.5, 8.707, 15.507], [5.21, 0.038, 13.459], [5.721, 6.211, 15.497], [8.934, 5.815, 14.821], [0.71, 10.306, 13.988], [6.183, 4.869, 13.233]]}, "structure_after_r2SCAN": {"cell_angstrom": [10.5, 10.5, 28.0], "elements": "O O O O O Si Si O O O O O O O Si O O Si O O O Si Si Si Si O O Si O O O Si O Si O O O O O O O Si O O O Si O Si O O Si Si O O Si O Si O O Si Si O O O Si O Si O O Si O Si O O O O Hf Hf O Hf Hf O O O O O O O O Hf O O Hf Hf O Hf O Hf Hf O O O Hf O Hf Hf O Hf O Hf O O O O Hf O Hf Hf O Hf O Hf O Hf O O O O O O O O O O O O O O O Hf Hf Hf O O Mg O Ba O O Mg O Ba Mg O Mg Mg O O Mg O", "tags": "0001000011000001111000010111010011111001001001101011111011010011100111102112122122111112222121222111112112221121221212221112111222121122212121121111111111111111", "positions_angstrom": [[8.595, 2.858, 5.082], [7.49, 2.323, 7.393], [4.572, 2.184, 7.677], [2.82, 7.757, 13.664], [8.938, 7.068, 8.334], [7.246, 3.088, 5.984], [4.482, 1.883, 6.088], [7.182, 4.684, 6.266], [7.965, 3.019, 11.536], [4.762, 0.081, 9.335], [0.291, 10.341, 7.747], [3.583, 8.041, 5.631], [9.866, 8.601, 6.041], [5.073, 6.066, 6.195], [10.054, 2.414, 5.685], [10.005, 4.51, 11.421], [9.607, 4.786, 16.734], [4.725, 1.716, 9.231], [3.608, 2.177, 10.301], [5.875, 2.416, 5.404], [7.478, 7.368, 6.232], [3.532, 6.531, 6.235], [8.811, 2.454, 8.315], [4.963, 5.058, 14.392], [6.568, 6.095, 6.769], [8.778, 3.808, 9.167], [2.196, 10.56, 10.002], [2.189, 6.261, 13.85], [2.935, 6.519, 7.755], [3.434, 4.899, 9.716], [10.207, 0.818, 5.347], [3.209, 9.513, 6.218], [1.603, 5.844, 12.324], [10.003, 8.666, 11.466], [0.687, 9.224, 12.357], [1.345, 1.987, 11.683], [9.077, 1.183, 9.247], [2.65, 5.409, 5.421], [6.499, 6.269, 8.39], [6.114, 2.304, 9.899], [4.184, 0.282, 5.843], [2.167, 3.931, 5.962], [0.996, 5.692, 9.568], [8.343, 9.506, 7.86], [10.048, 2.59, 7.295], [7.683, 6.828, 9.358], [6.146, 1.664, 12.661], [9.527, 10.202, 8.757], [7.786, 5.69, 10.544], [0.786, 3.398, 5.259], [8.396, 4.781, 15.586], [2.59, 1.204, 11.14], [9.929, 9.338, 10.015], [3.48, 8.386, 10.379], [0.556, 5.804, 11.111], [2.064, 4.099, 7.596], [3.4, 9.634, 9.376], [3.318, 0.302, 12.317], [1.741, 9.798, 5.623], [8.56, 4.282, 10.661], [8.673, 8.107, 7.065], [3.147, 9.31, 7.821], [10.092, 7.081, 11.212], [5.936, 9.084, 12.354], [7.15, 9.238, 11.355], [3.262, 2.797, 5.557], [2.335, 5.307, 8.667], [7.114, 8.135, 10.127], [7.371, 0.259, 10.848], [6.854, 1.74, 11.221], [8.55, 8.904, 12.165], [0.245, 10.005, 6.157], [3.29, 2.976, 22.554], [4.5, 2.946, 18.989], [2.022, 2.968, 18.195], [0.849, 2.976, 22.615], [8.482, 1.294, 18.542], [1.998, 4.725, 22.189], [8.498, 8.225, 20.6], [0.295, 9.818, 16.801], [9.91, 6.474, 21.09], [8.539, 9.98, 22.551], [4.34, 6.596, 18.962], [1.882, 6.161, 18.248], [9.371, 9.932, 15.128], [4.366, 9.92, 18.882], [5.32, 3.566, 15.038], [8.538, 2.98, 22.553], [6.097, 2.977, 22.608], [1.997, 1.225, 22.188], [5.778, 1.228, 20.79], [7.143, 6.454, 18.694], [7.244, 4.727, 22.182], [3.079, 4.578, 18.561], [0.849, 9.974, 22.613], [9.912, 2.977, 21.084], [8.501, 1.233, 20.597], [8.684, 1.297, 15.286], [3.037, 1.306, 18.526], [9.653, 9.932, 18.892], [4.497, 4.715, 17.174], [9.707, 1.517, 13.584], [1.997, 8.224, 22.19], [4.196, 8.222, 16.945], [0.378, 6.498, 16.96], [4.66, 6.478, 21.08], [5.774, 4.728, 20.791], [7.245, 8.226, 22.182], [6.751, 8.258, 16.947], [5.596, 2.953, 17.018], [3.25, 1.228, 20.603], [9.543, 8.066, 16.939], [6.098, 6.478, 22.606], [3.291, 9.98, 22.56], [8.203, 8.3, 18.465], [3.249, 8.231, 20.603], [2.936, 8.269, 18.464], [7.247, 1.228, 22.18], [0.526, 1.226, 20.799], [9.913, 9.975, 21.084], [9.719, 6.373, 18.89], [8.42, 4.716, 18.511], [6.861, 1.146, 16.184], [4.66, 2.977, 21.081], [4.932, 9.847, 15.075], [4.378, 1.319, 17.013], [9.566, 3.037, 19.049], [0.524, 4.728, 20.803], [0.851, 6.475, 22.621], [3.293, 6.478, 22.557], [9.76, 1.272, 16.93], [6.098, 9.978, 22.608], [1.564, 10.234, 15.314], [1.856, 10.21, 18.251], [8.495, 4.733, 20.598], [3.247, 4.731, 20.6], [8.539, 6.476, 22.562], [7.178, 2.89, 18.276], [0.526, 8.221, 20.802], [5.547, 10.027, 17.014], [4.659, 9.978, 21.085], [5.606, 6.532, 17.3], [7.162, 10.186, 18.43], [5.776, 8.228, 20.791], [10.34, 2.752, 12.368], [3.382, 5.164, 14.007], [7.423, 8.043, 14.461], [8.199, 3.324, 14.869], [1.154, 6.132, 15.074], [6.681, 3.312, 13.582], [7.144, 4.898, 16.696], [4.799, 6.248, 11.049], [2.62, 8.952, 12.065], [1.578, 8.175, 16.877], [3.098, 8.917, 15.311], [5.007, 0.121, 13.292], [5.392, 6.359, 15.25], [8.59, 5.921, 14.543], [0.387, 10.481, 13.808], [5.858, 4.978, 13.037]]}, "run_times": ["melt and quench of 2 cells with the learned potential PET-MAD, 64 runs (160 atoms): 1,922 to 4,741 s each on 4 vCPUs (AMD EPYC, Intel Xeon).", "r²SCAN relaxation, 128 runs (160 atoms): 96 to 1,049 s each on 16 vCPUs (AMD EPYC, Intel Xeon).", "HSE06 single point, 4 runs (160 atoms): 416 to 700 s each on 16 vCPUs (AMD EPYC, Intel Xeon)."]}